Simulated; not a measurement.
{"formula": "Li13P4N10Cl3", "space_group": "Fm-3m", "property": "electronic permittivity and Born charges", "method": {"name": "HSE06 perturbation theory, with the ions held, on the structure from r²SCAN", "program": "dft", "known_error": "In our tests of HSE06 on 19 crystals without moments, the electronic permittivity was typically 2% from the measured one, and at worst 35% too low."}, "notes": ["The indices and the reflectance, at normal incidence, hold well below the gap and above the vibrations, and the polarisability is by Clausius and Mossotti's relation.", "Tensors have x along a and y in the plane of a and b, and a Born tensor is that of the atom at its site's listed position, with a row for each direction of the field. An element's sites are numbered in the structure's order.", "The remaining notes are on the crystal's structure and ground state.", "The gap in r²SCAN is typically 20 to 30% too narrow, by our tests."], "caution": "Some of these results are doubtful; see the notes after them.", "structure": {"cell": {"a": 13.852}, "sites": [["Li", "24e", 0.144, 0, 0], ["Li", "32f", 0.3718, 0.3718, 0.3718], ["Li", "48h", 0, 0.1821, 0.1821], ["P", "32f", 0.1776, 0.1776, 0.1776], ["N", "32f", 0.1123, 0.1123, 0.1123], ["N", "48g", 0.1133, 0.25, 0.25], ["Cl", "24e", 0.3162, 0, 0]], "relaxed_in": "r²SCAN", "starting_structure": "a measured one from the Crystallography Open Database"}, "values": {"electronic_permittivity": 3.32, "refractive_index": 1.82, "principal_refractive_indices": [1.823, 1.823, 1.823], "birefringence": 0.0, "reflectance_below_the_gap": 0.085, "electronic_polarisability_Å3_per_formula_unit": 34.6, "electronic_permittivity_tensor": [[3.32, 0, 0], [0, 3.32, 0], [0, 0, 3.32]], "born_charges_e": [{"site": "Li1", "mean": 1.23, "tensor": [[0.84, 0, 0], [0, 1.42, 0], [0, 0, 1.42]]}, {"site": "Li2", "mean": 1.15, "tensor": [[1.15, 0.17, 0.17], [0.17, 1.15, 0.17], [0.17, 0.17, 1.15]]}, {"site": "Li3", "mean": 1.05, "tensor": [[1.54, 0, 0], [0, 0.8, -0.03], [0, -0.03, 0.8]]}, {"site": "P", "mean": 2.81, "tensor": [[2.81, 0.29, 0.29], [0.29, 2.81, 0.29], [0.29, 0.29, 2.81]]}, {"site": "N1", "mean": -2.18, "tensor": [[-2.18, -0.32, -0.32], [-0.32, -2.18, -0.32], [-0.32, -0.32, -2.18]]}, {"site": "N2", "mean": -2.22, "tensor": [[-2.21, 0, 0], [0, -2.22, -0.76], [0, -0.76, -2.22]]}, {"site": "Cl", "mean": -1.26, "tensor": [[-1.01, 0, 0], [0, -1.38, 0], [0, 0, -1.38]]}]}, "ground_state": {"method": "r²SCAN", "program": "dft", "energy_above_hull_meV_per_atom": 0, "magnetic_order": "none"}, "notes_on_the_results": {"notes": ["The structure's stability wasn't tested in HSE06. In r²SCAN a vibration at Γ is imaginary, at 48i cm⁻¹."]}, "run_times": {"this_property": ["HSE06 single point (60 atoms, 2×2×2 k-mesh): 17 s on 16 vCPUs (AMD EPYC).", "HSE06 DFPT permittivity and Born charges with their ground state (60 atoms, 2×2×2 k-mesh, further k-points of its own for the field's response): 54 s on 32 vCPUs (AMD EPYC).", "Together these used 33 vCPU-minutes."]}}